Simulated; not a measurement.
{"formula": "Mg7InSn2", "space_group": "I4/mmm", "property": "relaxed structure and formation energy", "method": {"name": "r²SCAN", "program": "dft", "known_error": "On alloys and other crystals with few anions or none in our tests, it missed measured formation enthalpies by 0.05 eV per atom and volumes by 1.5% on average. Its competing phases and elements may have used any of our builds. Put on one zero, their energies agreed within 0.13 meV per atom in nine of ten, but about one magnetic run in fifty ended in another state."}, "notes": ["A learned potential took the relaxation's first steps, and DFT finished it. No distortion of lower symmetry was looked for, except any that an order of spins or orbitals brings, so the crystal may be unstable against one.", "The values with spin–orbit coupling rest on a further run, with no atom moved. All the others leave it out.", "The hull is built from a list of measured and predicted phases of these elements, in the same method. Most of those were relaxed by a learned potential and then loosely by DFT, which in a few left the potential's cell as it was.", "The states at the Fermi level are averaged over about 0.1 eV.", "A label such as Mg1 counts that element's sites, in the structure's order.", "The formation energy is relative to hcp Mg, tetragonal In and grey Sn.", "Our list of phases has no other structure of this formula, so none was compared.", "r²SCAN puts grey tin, the reference for Sn, about 0.1 eV per atom too far below white tin, the metal (against the real difference in Mehl et al., arXiv:2010.07168). So a metal's formation energy can be about 0.1 eV too high for each Sn atom, as our fit to measured intermetallics also finds, with a wide scatter. That changes its energy above the hull only where elemental Sn is a competing phase."], "values": {"formation_energy_eV_per_atom": -0.153, "energy_above_hull_meV_per_atom": 48, "cohesive_energy_eV_per_atom": 2.24, "band_gap_eV": 0.0, "states_at_fermi_level_per_eV_per_atom": 0.18, "unenhanced_sommerfeld_coefficient_mJ_per_K2_per_mol_of_atoms": 0.42, "density_g_per_cm3": 3.56, "volume_Å3_per_atom": 24.36, "magnetic_order": "none", "formation_energy_with_spin_orbit_eV_per_atom": -0.154, "band_gap_with_spin_orbit_eV": 0.0, "states_at_fermi_level_with_spin_orbit_per_eV_per_atom": 0.18, "dimensions_of_bonding": 3, "is_polar": false, "nearest_neighbours_Å": {"Mg–Sn": 2.94, "Mg–In": 3.05, "Mg–Mg": 3.05}, "neighbours": {"Mg1": "8 Mg at 3.05 Å and 4 In at 3.40 Å", "Mg2": "4 Sn at 2.94 Å and 6 Mg at 3.40 Å", "Mg3": "2 Sn at 2.95 Å, 7 Mg (2 at 3.05 and 5 at 3.40 Å) and 2 In at 3.05 Å", "In": "12 Mg (8 at 3.05 and 4 at 3.40 Å) [distorted cuboctahedron]", "Sn": "8 Mg (4 at 2.94 and 4 at 2.95 Å) [cube]"}, "lowest_mixture_of_other_formulas": [{"formula": "Mg2Sn", "space_group": "Fm-3m", "share_of_atoms": 0.6, "formation_energy_eV_per_atom": -0.26, "structure_is_from": "the Materials Project"}, {"formula": "Mg3In", "space_group": "Pm-3m", "share_of_atoms": 0.4, "formation_energy_eV_per_atom": -0.111, "structure_is_from": "the Materials Project"}], "energy_above_that_mixture_meV_per_atom": 48}, "structure": {"cell": {"a": 4.804, "c": 21.112}, "sites": [["Mg", "2a", 0, 0, 0], ["Mg", "4d", 0, 0.5, 0.25], ["Mg", "8g", 0, 0.5, 0.0891], ["In", "2b", 0, 0, 0.5], ["Sn", "4e", 0, 0, 0.17]], "relaxed_in": "r²SCAN", "before_relaxation": {"source": "a calculated one from the Alexandria database", "space_group": "I4/mmm", "cell": {"a": 4.84, "c": 21.275}, "sites": [["Mg", "2a", 0, 0, 0], ["Mg", "4d", 0, 0.5, 0.25], ["Mg", "8g", 0, 0.5, 0.09], ["In", "2b", 0, 0, 0.5], ["Sn", "4e", 0, 0, 0.1702]]}}, "notes_on_the_results": {"notes": ["No moments survive from a start with parallel spins."]}, "run_times": {"relaxation_and_ground_state": ["The learned potential PET-MAD, first guess at the structure, which DFT may not use (10 atoms): 14 s on 4 vCPUs (AMD EPYC).", "r²SCAN single point, 4 runs (10 atoms): from 8 s (128 k-points, light settings) to 12 s (128 k-points, spin-polarised, light settings) on 4 vCPUs (AMD EPYC), summing to 43 s.", "r²SCAN relaxation (10 atoms, 243 k-points, 5 steps): 8 s on 16 vCPUs (AMD EPYC).", "r²SCAN single point with band energies (10 atoms, 243 k-points, bands at 127 k-points): 8 s on 16 vCPUs (AMD EPYC).", "r²SCAN single point with density of states (10 atoms, 72 k-points, 576-point k-mesh for the density of states): 16 s on 4 vCPUs (AMD EPYC).", "r²SCAN+SOC single point with density of states (10 atoms, 72 k-points, 576-point k-mesh for the density of states): 14 s on 16 vCPUs (AMD EPYC).", "Together these used 13 vCPU-minutes."]}}